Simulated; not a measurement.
{"material": "AlN with In on 33.3% of the cation sites, as a (0001) film at +1% biaxial strain", "wanted": "its permittivity, stiffness and piezoelectric constants", "series": ["AlN with 16 X on cation sites, in a cell of 48 formula units, as a film at +1% strain: the element X changes", "AlN with n In on cation sites, in a cell of 48 formula units, as a film at +1% strain: the number n changes", "AlN with 16 In on cation sites, in a cell of 48 formula units, as a film: the strain changes"], "method": "Plane-wave PAW DFT in our DFT code, at 0 K, in a neutral periodic cell of 48 formula units, Al32In16N48, with a smooth cutoff centred at 570 eV (510 in HSE06). Structures were searched with the learned potential PET-MAD, and relaxed on the forces of r²SCAN+rVV10. The cations are in one fixed quasi-random arrangement. The film is a bulk cell with no surfaces, whose plane is held at this strain from the same composition's stress-free wurtzite phase (positive is tensile). Its height is free. Values in r²SCAN, PBEsol and LDA are each relaxed again in that functional, on its own lattice. Gaps are between the last filled and the first empty level on four k-points that include Γ, after a search for lower electronic states, and HSE06's are on the r²SCAN+rVV10 structures. Optical permittivities and Born charges are by perturbation theory, on k-points that our DFT code refines. The ions' harmonic response, the stiffness and the Berry phases are by finite differences on the k-point (¼, ¼, ¼).", "definitions": "Permittivities are relative and at fixed strain, stiffnesses are at fixed field, and piezoelectric constants are the proper ones. All are those of one domain, with no part from moving walls, hopping defects or a change of phase. Axis 3 is c, from a cation to the anion that it bonds along c, and the tensors are averaged about it. d33f = e33/C33 and e31f = e31 − e33·C13/C33 are a clamped film's, kt² = e33²/(e33² + ε₀·ε33·C33), and the sound speed is the longitudinal one at open circuit. Stiffnesses are the slopes of the stress in the strained state, and C13 is that of σ3. The effective polar frequency is that at which one vibration with all the Born charges' strength would give the ions' part of the permittivity. The shifts are means along axis 3, for a field or a strain along it, and linearity is tested only there. Coordinations are Hoppe's effective ones.", "known_errors": ["Mean errors of r²SCAN+rVV10 against measurements at room temperature, with marks that were set beforehand: undoped wurtzites' stiffness, 5% on 15 values (mark 10%); undoped wurtzites' piezoelectric constants, 17% on 6 values (mark 20%); undoped wurtzites' static permittivity, 8% on 5 values (mark 15%); AlScN's stiffness, 5% on 14 values (mark 10%) and 8% on 6 changes with doping (mark 50%); AlScN's piezoelectric constants e, 10% on 11 values (mark 20%) and 22% on 2 changes with doping (mark 50%); AlScN's piezoelectric constants d, 13% on 7 values (mark 30%); d33 in wurtzite alloys other than AlScN, 57% on 4 values (mark 30%), which misses; their gain in d33, 37% on 6 changes with doping (mark 50%); AlN alloys' coupling, 36% on 7 values (mark 30%) and 65% on 2 changes with doping (mark 50%), which misses; AlN alloys' sound speed, 6% on 5 values (mark 7%) and 20% on 3 changes with doping (mark 50%); AlN alloys' static permittivity, 19% on 8 values (mark 20%); wurtzites' optical permittivity, 12% on 11 values (mark 10%) and 37% on 5 changes with doping (mark 50%), which misses.", "For AlN and its alloys alone, the sizes were off by these amounts: static permittivity −35 to +15% (9 values); constants e −13 to +24% (14 values); constants d −22 to +28% (9 values); coupling −4 to +94% (7 values); stiffness −16 to +14% (19 values); optical permittivity −6 to −3% (3 values).", "Most alloys' measured values are films' or resonators', and laboratories differ by up to about half, so that error may not all be the method's. Strained films, GaN's piezoelectric constants and hosts other than AlN, GaN and ZnO weren't checked against measurements.", "Against denser k-meshes, in three alloys, the semilocal permittivities, stiffnesses and e33 moved by 0.2% at most, and the shears' e by under 2%.", "In 8 polar cells VASP, along our DFT code's patterns of shifts, differed on average by 12.6% in the ions' part of ε33, 1.2% in e33 and 0.3% in C33.", "In 12 nitride alloys, the standard deviation between two or three quasi-random arrangements was 0 to 8% in e33, 1 to 12% in d33f and 0 to 5% in ε33."], "phases": {"wurtzite": {"static_permittivity_33": {"r²SCAN+rVV10": 10.66, "r²SCAN": 10.71, "PBEsol": 11.4, "LDA": 11.0}, "static_permittivity_11": {"r²SCAN+rVV10": 9.31, "r²SCAN": 9.35, "PBEsol": 9.92, "LDA": 9.61}, "optical_permittivity_33": {"r²SCAN+rVV10": 5.25, "r²SCAN": 5.23, "PBEsol": 5.78, "LDA": 5.6}, "optical_permittivity_11": {"r²SCAN+rVV10": 5.06, "r²SCAN": 5.04, "PBEsol": 5.53, "LDA": 5.38}, "e33_C_per_m2": {"r²SCAN+rVV10": 1.48, "r²SCAN": 1.43, "PBEsol": 1.47, "LDA": 1.53}, "e31_C_per_m2": {"r²SCAN+rVV10": -0.54, "r²SCAN": -0.51, "PBEsol": -0.54, "LDA": -0.57}, "e15_C_per_m2": {"r²SCAN+rVV10": -0.33, "r²SCAN": -0.31, "PBEsol": -0.34, "LDA": -0.36}, "d33f_pm_per_V": {"r²SCAN+rVV10": 4.77, "r²SCAN": 4.62, "PBEsol": 5.04, "LDA": 4.94}, "e31f_C_per_m2": {"r²SCAN+rVV10": -1.02, "r²SCAN": -0.97, "PBEsol": -1.04, "LDA": -1.09}, "thickness_coupling_kt2_percent": {"r²SCAN+rVV10": 7.0, "r²SCAN": 6.5, "PBEsol": 6.9, "LDA": 7.2}, "C33_GPa": {"r²SCAN+rVV10": 310, "r²SCAN": 309, "PBEsol": 293, "LDA": 309}, "C11_GPa": {"r²SCAN+rVV10": 313, "r²SCAN": 312, "PBEsol": 294, "LDA": 310}, "C12_GPa": {"r²SCAN+rVV10": 118, "r²SCAN": 115, "PBEsol": 113, "LDA": 120}, "C13_GPa": {"r²SCAN+rVV10": 102, "r²SCAN": 100, "PBEsol": 99, "LDA": 105}, "C44_GPa": {"r²SCAN+rVV10": 92, "r²SCAN": 92, "PBEsol": 84, "LDA": 88}, "sound_speed_along_c_km_per_s": {"r²SCAN+rVV10": 8.3, "r²SCAN": 8.28, "PBEsol": 8.08, "LDA": 8.21}, "gap_eV": {"r²SCAN+rVV10": 2.39, "r²SCAN": 2.4, "PBEsol": 1.91, "LDA": 2.09, "HSE06": 3.16}, "lattice_constants_A": {"r²SCAN+rVV10": [3.274, 5.192], "r²SCAN": [3.28, 5.202], "PBEsol": [3.279, 5.203], "LDA": [3.252, 5.162]}, "what_explains_them_in_r²SCAN+rVV10": {"c_over_a": 1.586, "mean_u": 0.3828, "least_and_most_buckling_of_a_column_A": [0.42, 0.73], "volume_per_cation_site_A3": 24.1, "density_g_per_cm3": 4.842, "by_element": {"Al": {"coordination": 4.0, "bond_A": 1.918, "bader_charge_e": 2.49, "born_charge_11_33_e": [2.59, 2.71], "shift_against_N_pm_per_MV_per_cm": 0.22, "shift_against_N_pm_per_percent_of_strain": 0.81}, "In": {"coordination": 4.0, "bond_A": 2.137, "bader_charge_e": 1.55, "born_charge_11_33_e": [2.71, 2.92], "shift_against_N_pm_per_MV_per_cm": 0.32, "shift_against_N_pm_per_percent_of_strain": 1.61}, "N": {"coordination": 3.7, "bond_A": 1.96, "bader_charge_e": -2.18, "born_charge_11_33_e": [-2.63, -2.78]}}, "mean_stress_in_the_plane_GPa": 3.8, "effective_polar_frequency_11_33_per_cm": [572, 535], "ions'_part_of_the_permittivity_33": {"linear": 5.41, "between fields of ±1 MV/cm": 5.41}, "with_the_ions_clamped": {"e33_C_per_m2": -0.55, "C33_GPa": 405}, "ions'_part_of_e33_C_per_m2": {"linear": 2.03, "between strains of ±0.5%": 2.03}}}}, "changes": {"from": "AlN with In on 33.3% of the cation sites, as a (0001) film at 0% biaxial strain", "the wurtzite phase's static permittivity along c": {"r²SCAN+rVV10": 0.23, "r²SCAN": 0.22, "PBEsol": 0.26, "LDA": 0.25, "methods_agree_on_the_sign": "yes"}, "the wurtzite phase's e33, in C/m²": {"r²SCAN+rVV10": 0.17, "r²SCAN": 0.17, "PBEsol": 0.17, "LDA": 0.18, "methods_agree_on_the_sign": "yes"}, "the wurtzite phase's d33 with its plane clamped, in pm/V": {"r²SCAN+rVV10": 0.84, "r²SCAN": 0.83, "PBEsol": 0.9, "LDA": 0.86, "methods_agree_on_the_sign": "yes"}, "the wurtzite phase's thickness coupling kt², in %": {"r²SCAN+rVV10": 1.7, "r²SCAN": 1.6, "PBEsol": 1.7, "LDA": 1.7, "methods_agree_on_the_sign": "yes"}, "the wurtzite phase's C33, in GPa": {"r²SCAN+rVV10": -23, "r²SCAN": -22, "PBEsol": -21, "LDA": -23, "methods_agree_on_the_sign": "yes"}}, "r²SCAN+rVV10_structure_of_the_wurtzite_phase": {"cell_A": [[9.822, 0.0, 0.0], [0.0, 11.342, 0.0], [0.0, 0.0, 10.384]], "fractional_positions": {"Al": "0.9977 0.0097 0.9979; 0.1628 0.2459 0.0000; 0.9968 0.1602 0.2479; 0.9932 0.0079 0.5009; 0.1547 0.2515 0.5011; 0.9944 0.1680 0.7492; 0.1585 0.4125 0.7514; 0.9947 0.6735 0.2614; 0.1577 0.9254 0.2534; 0.9909 0.4973 0.5101; 0.9927 0.6672 0.7435; 0.1568 0.9208 0.7506; 0.3315 0.1673 0.2573; 0.5062 0.4104 0.2525; 0.5098 0.2496 0.4908; 0.3367 0.4950 0.0024; 0.5040 0.7456 0.9958; 0.5070 0.9205 0.2571; 0.5137 0.7521 0.5061; 0.5074 0.9129 0.7448; 0.8326 0.2467 0.9930; 0.6710 0.1618 0.2582; 0.6742 0.9990 0.5004; 0.8336 0.2480 0.5040; 0.6742 0.1627 0.7404; 0.8323 0.4137 0.7463; 0.6626 0.4993 0.9952; 0.8380 0.9220 0.2589; 0.6745 0.5009 0.5059; 0.8312 0.7516 0.5053; 0.6737 0.6688 0.7468; 0.8380 0.9203 0.7420", "In": "0.1625 0.4107 0.2484; 0.9957 0.4932 0.9913; 0.1596 0.7539 0.0019; 0.1596 0.7554 0.4973; 0.3352 0.9952 0.0052; 0.5049 0.2526 0.0073; 0.3369 0.0016 0.4934; 0.3303 0.1653 0.7425; 0.5066 0.4142 0.7464; 0.3382 0.6714 0.2431; 0.3348 0.4944 0.4958; 0.3334 0.6713 0.7523; 0.6699 0.9993 0.0002; 0.8307 0.4105 0.2536; 0.8309 0.7551 0.9977; 0.6678 0.6683 0.2529", "N": "0.9963 0.0018 0.1866; 0.1632 0.2298 0.1853; 0.9940 0.1685 0.4363; 0.1439 0.4114 0.4524; 0.9989 0.0068 0.6856; 0.1460 0.2546 0.6846; 0.9985 0.1717 0.9368; 0.1810 0.4051 0.9389; 0.9961 0.5201 0.1944; 0.1499 0.7624 0.2110; 0.9801 0.6565 0.4446; 0.1458 0.9330 0.4324; 0.9966 0.4993 0.6964; 0.1470 0.7600 0.7029; 0.9960 0.6637 0.9206; 0.1492 0.9300 0.9325; 0.3355 0.0001 0.2172; 0.5036 0.2433 0.2149; 0.3300 0.1890 0.4412; 0.5237 0.4119 0.4371; 0.3330 0.9787 0.6998; 0.5180 0.2383 0.6731; 0.3223 0.1727 0.9467; 0.4996 0.4296 0.9482; 0.3490 0.4875 0.1875; 0.5066 0.7727 0.1754; 0.3528 0.6781 0.4505; 0.5220 0.9095 0.4393; 0.3158 0.4906 0.6984; 0.5191 0.7545 0.6873; 0.3436 0.6585 0.9613; 0.5031 0.8991 0.9258; 0.6705 0.0007 0.2087; 0.8323 0.2319 0.1810; 0.6736 0.1631 0.4423; 0.8317 0.4122 0.4605; 0.6704 0.9988 0.6870; 0.8341 0.2487 0.6884; 0.6784 0.1719 0.9229; 0.8131 0.4055 0.9323; 0.6537 0.4926 0.1779; 0.8468 0.7641 0.2039; 0.6707 0.6647 0.4585; 0.8365 0.9173 0.4457; 0.6845 0.5091 0.6871; 0.8338 0.7547 0.6903; 0.6559 0.6582 0.9326; 0.8509 0.9286 0.9235"}}, "run_times": ["one phase's search with PET-MAD, and its r²SCAN+rVV10 relaxations in our DFT code (96 atoms): 189 s on 4 vCPUs (AMD EPYC).", "one phase's search with PET-MAD, and its r²SCAN+rVV10 relaxations in our DFT code (96 atoms): 113 s on 8 vCPUs (AMD EPYC).", "one phase's r²SCAN+rVV10 relaxations in our DFT code as a clamped film, with starts and steps from PET-MAD (96 atoms): 111 s on 8 vCPUs (AMD EPYC).", "r²SCAN+rVV10 relaxations and responses to fields and strains, for 1 phase, in our DFT code (96 atoms): 55 s on one H200.", "the phases relaxed again in r²SCAN, in our DFT code, with steps from PET-MAD (96 atoms): 68 s on 8 vCPUs (AMD EPYC).", "r²SCAN relaxations and responses to fields and strains, for 1 phase, in our DFT code (96 atoms): 37 s on one H200.", "the phases relaxed again in PBEsol, in our DFT code, with steps from PET-MAD (96 atoms): 70 s on 8 vCPUs (AMD EPYC).", "PBEsol relaxations and responses to fields and strains, for 1 phase, in our DFT code (96 atoms): 35 s on one H200.", "the phases relaxed again in LDA, in our DFT code, with steps from PET-MAD (96 atoms): 100 s on 8 vCPUs (AMD EPYC).", "LDA relaxations and responses to fields and strains, for 1 phase, in our DFT code (96 atoms): 29 s on one H200.", "HSE06 single points in our DFT code, with a search for lower electronic states (96 atoms): 10 s on one H200."]}